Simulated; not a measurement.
{"formula": "Y2PdZn", "space_group": "P4/mmm", "property": "electric field gradients and quadrupole couplings", "method": {"name": "r²SCAN", "program": "our DFT code", "known_error": "In our tests on 74 crystals, 83 quadrupole couplings of various elements lay typically 10% from the measured ones, and within 25% four times in five, though small ones can be far off."}, "notes": ["The gradients are for atoms at rest. Vzz is the tensor's principal value of largest size. A coupling is the size of eQVzz/h, for the isotope's tabulated quadrupole moment Q (Stone, IAEA, INDC(NDS)-0833, 2021).", "The gradient at Pd is what is left of large parts that cancel. In our repeats of gradients over 0.3 × 10²¹ V/m² that passed our other checks, our DFT code's and VASP's sizes differed by over a quarter at 3 of 36 sites of Pd and 12 of 55 of Pt."], "caution": "Some of these results are doubtful; see the notes after them.", "structure": {"cell": {"a": 4.969, "c": 3.554}, "sites": [["Y", "2e", 0, 0.5, 0.5], ["Pd", "1a", 0, 0, 0], ["Zn", "1c", 0.5, 0.5, 0]], "relaxed_in": "r²SCAN", "starting_structure": "a calculated one from the Alexandria database"}, "values": {"sites": {"Y": {"Vzz_1e21_V_per_m2": 2.21, "asymmetry": 0.23}, "Pd": {"Vzz_1e21_V_per_m2": 2.54, "asymmetry": 0.0, "isotope": "105Pd", "quadrupole_coupling_size_MHz": 40.6, "highest_NQR_line_MHz": 12.2}, "Zn": {"Vzz_1e21_V_per_m2": -1.44, "asymmetry": 0.0, "Vzz_axis": "along c", "isotope": "67Zn", "quadrupole_coupling_size_MHz": 4.25, "highest_NQR_line_MHz": 1.28}}}, "ground_state": {"method": "r²SCAN", "program": "our DFT code", "energy_above_hull_meV_per_atom": 19, "magnetic_order": "none"}, "notes_on_the_results": {"notes": ["At Y and Pd, a coarser mesh of k-points may change the gradient by up to a quarter, or by 0.04 × 10²¹ V/m² where it is small.", "The remaining notes are on the crystal's structure and ground state.", "Another structure of this formula, one from Alexandria in space group P4/mmm too but with its atoms arranged differently, lies 8 meV per atom below the crystal."]}, "run_times": {"this_property": ["Our DFT code, r²SCAN single point with electric field gradients (4 atoms, 11,552 k-points): 12 s on 16 vCPUs (AMD EPYC).", "Our DFT code, r²SCAN single point with electric field gradients (4 atoms, 4,536 k-points): 23 s on 4 vCPUs (AMD EPYC).", "Together these used 4.7 vCPU-minutes."]}}